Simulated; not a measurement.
{"formula": "K3YU2Te6", "space_group": "C2/m", "property": "refractive index and optical absorption", "method": {"name": "r²SCAN+rVV10 by independent particles, moved to HSE06's gap, without excitons, local fields, phonons or spin–orbit coupling", "program": "dft", "known_error": "In our test on PbTe, whose gap spin–orbit coupling nearly closes, this method falsely made it a solar cell of 28% efficiency."}, "notes": ["Spin–orbit coupling, which is left out, splits a partly filled f shell, and may change the gap and this spectrum markedly.", "The onsets share the error of HSE06's gap. We have no test on such magnets, and in our tests on four magnetic dioxides of actinides HSE06 missed the measured gap by 0.3 eV on average.", "Coordinates of k are in the reciprocal axes of the conventional cell.", "The remaining notes are on the crystal's structure and ground state.", "A partly filled 5f shell has several states in r²SCAN, and a calculation can end in one that is up to 0.1 eV per atom above the lowest, with another gap and another ranking of the magnetic orders.", "The ground state's moments on uranium are the spins alone, without the orbital moments that spin–orbit coupling brings. The real moments on uranium, and their order, may be quite different, or they may vanish.", "The ground state's two gaps alone don't show whether spin–orbit coupling has inverted the bands.", "With spin–orbit coupling a gap in r²SCAN+rVV10 is usually too narrow, unless the bands are inverted, so it needn't be nearer the real one than the gap without.", "r²SCAN+rVV10 can choose the wrong magnetic order, or give one to a crystal that really has none."], "caution": "Some of these results are doubtful; see the notes after them.", "structure": {"cell": {"a": 7.889, "b": 13.664, "c": 8.522, "beta": 107.98}, "sites": [["K", "2a", 0, 0, 0], ["K", "4g", 0, 0.3312, 0], ["Y", "2d", 0, 0.5, 0.5], ["U", "4h", 0, 0.1664, 0.5], ["Te", "4i", 0.2462, 0, 0.7166], ["Te", "8j", 0.235, 0.3369, 0.7159]], "relaxed_in": "r²SCAN+rVV10", "starting_structure": "a calculated one from the Alexandria database"}, "values": {"refractive_index_at_long_wavelengths": 2.55, "electronic_permittivity": 6.52, "refractive_index_at_589_nm": 2.24, "refractive_index_at_589_nm_by_polarisation": {"along a": 2.2, "along b": 2.2, "perpendicular to the ab plane": 2.33}, "birefringence_at_long_wavelengths": 0.32, "birefringence_at_589_nm": 0.134, "abbe_number": null, "onset_of_direct_absorption_at_1_per_μm_eV": 1.28, "onset_above_band_gap_eV": 0.03, "onset_of_direct_absorption_at_10_per_μm_eV": 1.44, "direct_absorption_at_589_nm_per_μm": 4.7, "efficiency_of_an_ideal_solar_cell_0.5_μm_thick_by_direct_absorption_percent": 30.8}, "ground_state": {"method": "r²SCAN+rVV10", "program": "dft", "energy_above_hull_meV_per_atom": 2, "magnetic_order": "ferromagnetic", "kind_of_order_is_decided_in_this_method": false}, "notes_on_the_results": {"notes": ["Spin–orbit coupling takes much of r²SCAN+rVV10's gap, so this spectrum, which lacks it, may be far from the real one.", "Every transition is moved up by 0.92 eV, which makes the least direct gap 1.28 eV, as in HSE06. The band gap in HSE06 is 1.25 eV, and without phonons nothing is absorbed between the two.", "The transition across r²SCAN+rVV10's least direct gap, at the zone-boundary point k = (0, 1, 0), is weak: its Kane energy 2|p|²/m is 0.27 eV, as a mean over polarisations. The first transition at that point whose mean Kane energy is 1 eV or more lies 2.07 eV higher.", "The polarisations' onsets lie close together: their spread, from where one reaches 1 per μm to where all do, is 0.05 eV.", "Up to 8 eV, the mean ε₂, smoothed by 0.1 eV, has peaks of 3.7 at 1.5 eV, 7.9 at 4.0 eV and 8.2 at 6.7 eV.", "Light of 589 nm lies above the direct gap, so the index there is the real part of a complex one, which we haven't tested and which can change fast with the wavelength. The mean index rises by 0.2281 from 656 to 486 nm, for an Abbe number of 5.4, which doesn't count, since the crystal absorbs at or near those wavelengths.", "Sunlight (AM1.5G) offers 37.7 mA/cm² above the band gap of 1.25 eV, of which a film 500 nm thick on a mirror, with no reflection at its front, absorbs 35.1. With only the radiative loss of a perfect absorber with that gap, a film's efficiency would be 30.8%. That is as uncertain as the absorption near the edge.", "The shift exceeds the gap that it corrects, so the strength of the absorption near the edge is uncertain. Where that absorption is strong, the index is uncertain too, even at long wavelengths. In a magnet one shift for all transitions is crude, and those within an ion's own shell, which colour many such crystals, are missing. With uranium, spin–orbit coupling could lower the edge by anything from almost nothing to about 1.2 eV, and no value from this spectrum is corrected for that. If p, d or f levels of uranium and Te form a band edge, spin–orbit coupling mixes them, which can brighten a weak or forbidden transition, though not one that parity forbids. r²SCAN+rVV10 misplaces the f levels of uranium, so the transitions from or to them are unreliable.", "The remaining notes are on the crystal's structure and ground state.", "The magnetic order is undecided, since the lowest states are too close to rank with confidence.", "The magnetic order is in doubt, since the runs that ranked the orders may have filled the orbitals differently.", "In r²SCAN+rVV10, a gap as narrow as this crystal's is often half the real one, or less."]}, "run_times": {"this_property": ["HSE06 single point with band energies (12 atoms, 3×3×3 k-mesh, bands at 6 k-points, spin-polarised): 48 min on 16 vCPUs (Intel Xeon).", "HSE06 single point with band energies (12 atoms, 3×3×3 k-mesh, bands at 6 k-points, spin-polarised): 18 min on 32 vCPUs (Intel Xeon).", "PBEsol+U single point, 2 runs (12 atoms, 8 k-points, spin-polarised): 25 to 50 s each on 4 vCPUs (Intel Xeon).", "PBEsol+U search for the lowest filling of the orbitals (12 atoms, 8 k-points, spin-polarised, light settings): 61 s on 4 vCPUs (Intel Xeon).", "r²SCAN+rVV10 single point with independent-particle optics, 2 runs (12 atoms, 100 k-points, spin-polarised): 18 min (1 k-point for the optics, 46 empty bands) and 22 min (104 empty bands, k·p interpolation between the k-points) on 16 vCPUs.", "Together these used 33 vCPU-hours."]}}